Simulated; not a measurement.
{"formula": "C18H17N3O", "space_group": "P2_1", "property": "refractive index and optical absorption", "method": {"name": "r²SCAN+rVV10 by independent particles, moved to HSE06's gap, without excitons, local fields, phonons or spin–orbit coupling", "program": "dft", "known_error": "In our tests on three crystals of molecules or rare-gas atoms the refractive index was 6 to 9% too high, partly because their relaxed cells are denser than the measured ones."}, "notes": ["Local fields, which are strong in a molecule or a molecular ion, would lower the index most along its bonds, and can halve the birefringence, though they hardly changed a carbonate's.", "The onsets rest on HSE06's gap, which is too narrow in such crystals, and leave out excitons, which lower a real edge and so take back much of that error, or reverse it. In our two tests, that gap lay 0.3 and 0.4 eV above the measured edge of absorption.", "Coordinates of k are in the reciprocal axes of the conventional cell.", "The remaining notes are on the crystal's structure and ground state.", "In a crystal of molecules, the gap in r²SCAN+rVV10 was typically 35 to 45% narrower than by G₀W₀ in our tests."], "caution": "Some of these results are doubtful; see the notes after them.", "values": {"refractive_index_at_long_wavelengths": 1.8, "electronic_permittivity": 3.25, "refractive_index_at_589_nm": 1.87, "refractive_index_at_589_nm_by_polarisation": {"nearly perpendicular to the bc plane": 1.7, "along b": 1.87, "at 6° from c": 2.03}, "birefringence_at_long_wavelengths": 0.253, "birefringence_at_589_nm": 0.335, "abbe_number": 14, "onset_of_direct_absorption_at_1_per_μm_eV": 3.73, "onset_above_band_gap_eV": 0.02, "onset_of_direct_absorption_at_10_per_μm_eV": 3.73, "direct_absorption_at_589_nm_per_μm": 0, "efficiency_of_an_ideal_solar_cell_0.5_μm_thick_by_direct_absorption_percent": 0.4}, "structure": {"cell": {"a": 7.765, "b": 6.849, "c": 13.663, "beta": 103.23}, "sites": [["C", "2a", 0.0242, 0.0077, 0.3232], ["C", "2a", 0.0767, 0.1821, 0.5813], ["C", "2a", 0.09, 0.6897, 0.3975], ["C", "2a", 0.1428, 0.5, 0.656], ["C", "2a", 0.1413, 0.8524, 0.3496], ["C", "2a", 0.1725, 0.6351, 0.1685], ["C", "2a", 0.1934, 0.3376, 0.6081], ["C", "2a", 0.1994, 0.7495, 0.9006], ["C", "2a", 0.2024, 0.5833, 0.0651], ["C", "2a", 0.229, 0.9088, 0.8437], ["C", "2a", 0.2362, 0.7582, 0.0053], ["C", "2a", 0.2992, 0.081, 0.8914], ["C", "2a", 0.3074, 0.9323, 0.053], ["C", "2a", 0.3215, 0.8501, 0.326], ["C", "2a", 0.3257, 0.7613, 0.2225], ["C", "2a", 0.3396, 0.0917, 0.9952], ["C", "2a", 0.3419, 0.9409, 0.1616], ["C", "2a", 0.4414, 0.1768, 0.3906], ["H", "2a", 0.0655, 0.1365, 0.2883], ["H", "2a", 0.0483, 0.7151, 0.1609], ["H", "2a", 0.0905, 0.4999, 0.0218], ["H", "2a", 0.1145, 0.0575, 0.5419], ["H", "2a", 0.1454, 0.6155, 0.8635], ["H", "2a", 0.1827, 0.5701, 0.4198], ["H", "2a", 0.1617, 0.5023, 0.2111], ["H", "2a", 0.1947, 0.9016, 0.7622], ["H", "2a", 0.2329, 0.6223, 0.6751], ["H", "2a", 0.3201, 0.3339, 0.5879], ["H", "2a", 0.318, 0.4868, 0.0756], ["H", "2a", 0.3197, 0.2069, 0.8472], ["H", "2a", 0.3975, 0.2226, 0.0334], ["H", "2a", 0.4119, 0.7745, 0.387], ["H", "2a", 0.4492, 0.6782, 0.2296], ["H", "2a", 0.4656, 0.9517, 0.5776], ["H", "2a", 0.4982, 0.3806, 0.2941], ["O", "2a", 0.4364, 0.1294, 0.4774], ["N", "2a", 0.3832, 0.0965, 0.2152], ["N", "2a", 0.3909, 0.0463, 0.3136], ["N", "2a", 0.4965, 0.3526, 0.3661]], "relaxed_in": "r²SCAN+rVV10", "starting_structure": "a measured one from the Crystallography Open Database"}, "ground_state": {"method": "r²SCAN+rVV10", "program": "dft", "energy_above_hull_meV_per_atom": 168, "magnetic_order": "none"}, "notes_on_the_results": {"notes": ["Every transition is moved up by 0.82 eV, which makes the least direct gap 3.73 eV, as in HSE06. The band gap in HSE06 is 3.71 eV, and without phonons nothing is absorbed between the two.", "The transition across r²SCAN+rVV10's least direct gap, at a point near k = (0.39, 0.11, −0.28), is weak: its Kane energy 2|p|²/m is 0.24 eV, as a mean over polarisations. The first transition at that point whose mean Kane energy is 1 eV or more lies 0.08 eV higher. But absorption is strong just above that gap, so the transition across the least direct gap doesn't describe the edge.", "Some polarisation reaches 1 per μm at 3.73 eV, but from 4.19 to 4.55 eV none does, and only at 4.59 eV do they all. The first polarisation lies perpendicular to the ab plane and the last perpendicular to the ab plane, 1° apart. In between, the strongest absorption falls back to 0.00 per μm, at 4.19 eV.", "Up to 11 eV, the mean ε₂, smoothed by 0.1 eV, has 5 peaks, of which the lowest in energy and the most prominent are 6.4 at 3.8 eV, 1.8 at 4.9 eV, 6.5 at 6.1 eV and 1.2 at 8.2 eV.", "A weaker band lies below the main absorption, and the onset at 1 per μm may be either's."]}, "run_times": {"this_property": ["HSE06 single point with band energies (78 atoms, 18 k-points, bands at 8 k-points): 2.0 min on 32 vCPUs (Intel Xeon).", "r²SCAN+rVV10 single point with independent-particle optics (78 atoms, 24 k-points, 288 bands, k·p interpolation between the k-points): 86 s on 16 vCPUs (Intel Xeon).", "r²SCAN+rVV10 single point with independent-particle optics (78 atoms, 24 k-points, 1 k-point for the optics, 106 empty bands): 66 s on 16 vCPUs (Intel Xeon).", "Together these used 1.8 vCPU-hours."]}}